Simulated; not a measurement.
{"formula": "La3BeAlS7", "space_group": "P6_3", "property": "point defect", "of": {"defect": "Ga on Be's site"}, "method": {"name": "r²SCAN supercell at one k-point, searched from several starting structures in PBEsol, corrected for its size, and set against HSE06's band edges", "program": "VASP 6.6.1, with our DFT code for the band edges and the permittivity, and pydefect 0.10.1 for the correction"}, "notes": ["Charges from +1 to −1 were calculated, in a supercell of 48 atoms whose images lie 10.2 Å apart. There, at one mean-value k-point, away from Γ, VASP relaxed ten defect structures with PBEsol, and then, with r²SCAN, the best at each charge that the defect held. A relaxation stops, often at its first step in the second functional, once it is predicted to gain under 4 meV more in the first or 8 meV in the second, and that gain is counted. One that runs out of steps may have up to 50 meV left. The size correction (after Kumagai and Oba) uses a static permittivity of 16.6 to 19.7 by axis.", "The remaining notes are on the crystal's structure and ground state.", "The gap in r²SCAN is typically 20 to 30% too narrow, by our tests."], "caution": "Some of these results are doubtful; see the notes after them.", "structure": {"cell": {"a": 10.198, "c": 5.989}, "sites": [["La", "6c", 0.1411, 0.3916, 0], ["Be", "2b", "1/3", "2/3", 0.4126], ["Al", "2a", 0, 0, 0.2956], ["S", "2b", "1/3", "2/3", 0.7633], ["S", "6c", 0.0785, 0.2153, 0.5527], ["S", "6c", 0.1125, 0.5925, 0.2845]], "relaxed_in": "r²SCAN", "starting_structure": "a calculated one from the Materials Project"}, "values": {"host_band_gap_eV": 3.01, "stable_charges": [1, 0], "transition_levels": [{"charges": "+1/0", "above_valence_band_eV": 2.96, "below_conduction_band_eV": 0.05, "kind": "shallow donor"}], "formation_energy_with_fermi_level_at_valence_band_top_eV": {"+1": -2.04, "0": 0.92}, "formation_energy_with_fermi_level_in_mid_gap_eV": -0.53, "growth_for_these_energies": {"favours_the_defect": "most", "chemical_potentials_from_elements_at_0_K_eV": {"Ga": 0.0, "Be": -0.89}, "in_equilibrium_with": ["the phases into which the crystal would decompose, in its place", "solid BeS from the Materials Project", "solid GaS from the Materials Project"]}}, "ground_state": {"method": "r²SCAN", "program": "our DFT code", "energy_above_hull_meV_per_atom": 66, "magnetic_order": "none"}, "notes_on_the_results": {"notes": ["Aligned by the mean electrostatic potential, HSE06's valence-band top lies 0.34 eV below r²SCAN's, and its conduction-band bottom 0.14 eV above r²SCAN's, whose gap is 2.53 eV with the supercell's settings. Unless it is said below, a deep level stays put while those edges move, so its depth changes by that edge's shift.", "The level (+1/0) is shallow: no deeper state of its electron was found by a search that began in PBEsol, and a hydrogen-like model with a calculated band mass of 1.1 free-electron masses binds it by roughly 0.047 eV.", "At a charge of +1, it has 4 S at 2.22 to 2.26 Å, where Be had 4 S at 2.10 to 2.13 Å.", "These energies put the crystal 65 meV per atom above its competing phases of other formulas, so it is taken as level with them, which narrows the chemical potentials' range or fixes them.", "Much of the conduction-band bottom lies on La, whose 4f levels r²SCAN misplaces, so the defect's levels are less sure than usual. At a charge of −1 the extra electrons spread widely from each of the search's usual starting structures that settled in PBEsol, whose conduction band lies too low. So four distorted starting structures were relaxed again at a k-point where that band lies 0.11 eV higher. None gave a settled structure with those electrons localised in the gap. A DX centre isn't ruled out.", "With the Fermi level less than 2.04 eV above the valence-band top its energy is below zero, so it would form until it had pushed the Fermi level back. No growth is in equilibrium with so unstable a crystal. Its own atoms' chemical potentials are on average 0.07 eV higher than those that are used, and one element's may be many times that, which would shift the formation energies, but not the levels.", "Only the nearest neighbours are listed, so longer bonds may be left out. HSE06 often makes so wide a gap too narrow, by a few tenths of an eV or, in the widest, by over 2 eV, so levels may lie further from one edge or both than is given, and one just inside the true gap may be missed. The edges' error also passes into the formation energies of charged states, and of those with a shallow or localised carrier.", "The remaining notes are on the crystal's structure and ground state.", "The crystal lies 66 meV per atom above another structure of this formula, one from the Materials Project in space group P6_3 too but with its atoms arranged differently."], "on_the_method": {"known_error": "Twenty donors' levels were 0.15 eV from measured ones on average, but the seven deeper than 0.1 eV were 0.4 off and the worst 1.4; formation energies were 0.5 eV off for Schottky and Frenkel pairs, nearly all in halides, and a like calculation of neutral oxygen vacancies was 0.8 eV off."}}, "run_times": {"this_property": ["Our DFT code, r²SCAN single point (24 atoms, 36 k-points): 31 s on 4 vCPUs (Intel Xeon).", "Our DFT code, HSE06 single point with band energies (24 atoms, 36 k-points, bands at 2 k-points): 1.7 min on 32 vCPUs (AMD EPYC).", "Our DFT code, r²SCAN single point with band energies (24 atoms, 45 k-points, bands at 4 k-points): 39 s on 4 vCPUs (Intel Xeon).", "Our DFT code, r²SCAN DFPT Γ-point phonons, permittivity and Born charges with their ground state (24 atoms, 45 k-points, further k-points of its own for the field's response): 2.8 min on 16 vCPUs (Intel Xeon).", "pydefect, finite-size charge corrections, 10 runs: 2 s each on 4 vCPUs (AMD EPYC), summing to 20 s.", "Its runs, timed or not, include those on the perfect crystal, and any on an element, but not those behind its hull of competing phases."]}}